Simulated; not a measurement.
{"formula": "ScPSe3S", "space_group": "P-1", "property": "point defect", "of": {"defect": "Sc vacancy"}, "method": {"name": "HSE06 supercell at one k-point, with the atoms held where r²SCAN+rVV10 left them after a search in PBEsol, and corrected for its size", "program": "VASP 6.6.1, with our DFT code for the band gap and the permittivities, and pydefect 0.10.1 for the correction", "known_error": "This sort of defect wasn't checked systematically, but donors' levels deeper than 0.1 eV were 0.3 eV from measured ones on average, and anion vacancies' 0.5 eV; it binds localised holes less deeply than our study in r²SCAN, by up to 2 eV in the widest gaps."}, "notes": ["Charges from +3 to −3 were calculated, in a supercell of 48 atoms whose images lie 10.5 Å apart. There, at one mean-value k-point, away from Γ, VASP relaxed 69 defect structures with PBEsol, and then, with r²SCAN+rVV10, the best at each charge that the defect held. A relaxation stops, often at its first step in the second functional, once it is predicted to gain under 4 meV more in the first or 8 meV in the second, and that gain is counted. One that runs out of steps may have up to 50 meV left. The size correction (after Kumagai and Oba) uses a static permittivity of 5.7 to 13.4 by axis.", "The remaining notes are on the crystal's structure and ground state.", "The gap in r²SCAN+rVV10 is typically 20 to 30% too narrow, by our tests."], "caution": "Some of these results are doubtful; see the notes after them.", "structure": {"cell": {"a": 6.499, "b": 6.728, "c": 6.955, "alpha": 84.63, "beta": 89.45, "gamma": 78.54}, "sites": [["Sc", "2i", 0.2114, 0.1869, 0.0653], ["P", "2i", 0.3133, 0.7764, 0.8094], ["Se", "2i", 0.0642, 0.0531, 0.7401], ["Se", "2i", 0.119, 0.5439, 0.787], ["Se", "2i", 0.4127, 0.2636, 0.374], ["S", "2i", 0.4138, 0.7886, 0.0874]], "relaxed_in": "r²SCAN+rVV10", "starting_structure": "a calculated one from the Open Quantum Materials Database"}, "values": {"host_band_gap_eV": 2.0, "stable_charges": [2, 1, -1, -3], "further_charges_may_be_stable": true, "transition_levels": [{"charges": "+2/+1", "above_valence_band_eV": 0.07, "below_conduction_band_eV": 1.94}, {"charges": "+1/-1", "above_valence_band_eV": 0.8, "below_conduction_band_eV": 1.2}, {"charges": "-1/-3", "above_valence_band_eV": 1.76, "below_conduction_band_eV": 0.25}]}, "ground_state": {"method": "r²SCAN+rVV10", "program": "our DFT code", "energy_above_hull_meV_per_atom": 5, "magnetic_order": "none"}, "notes_on_the_results": {"notes": ["VASP then ran HSE06 on eight of the defect's structures and on the perfect cell, with the atoms held. Those are the states that were stable in r²SCAN or might become so, and the hybrid hasn't tested any other charge. The valence-band top is the perfect cell's highest level, moved by r²SCAN's step from its k-point to the true top, and the gap of 2.0 eV is HSE06's by our DFT code.", "As the Fermi level rises through the gap, the defect's charge goes from +2 to +1, then −1, then −3. (+2/+1) lies 0.07 eV above the valence-band top and 1.94 eV below the conduction-band bottom. (+1/−1) lies 0.80 eV above the valence-band top and 1.20 eV below the conduction-band bottom. It takes more than one electron at once, but there the charge 0 lies 0.03 eV higher, so near that a negative U isn't shown. (−1/−3) lies 1.76 eV above the valence-band top and 0.25 eV below the conduction-band bottom. It takes more than one electron at once (negative U), and there the charge −2 lies 0.12 eV higher.", "Counting from the valence-band top, the study from r²SCAN+rVV10's energies, in the same gap, has (+2/+1) at 0.14 eV; (+1/0) at 0.76 eV; (0/−1) at 0.83 eV; (−1/−2) at 1.56 eV; (−2/−3) at 1.71 eV. That study's energy at a charge of −2 isn't plain r²SCAN's, whose self-interaction tends to spread a carrier. The trapped hole's energy is taken from its orbital, as calculated in the same structure without that carrier.", "At a charge of −3, its 5 nearest Se (at first 2.67 to 2.91 Å away) move by up to 0.3 Å outwards and 0.1 Å inwards, and its 2 nearest S (at first 2.68 to 2.73 Å away) move about 0.15 Å outwards. At a charge of −1, one Se atom nearby moves 2.4 Å, into the empty site, and then has 2 Se at 2.37 to 2.43 Å. At a charge of +1, one Se atom nearby moves 3.1 Å, into the empty site, and then has 4 Se at 2.44 to 2.88 Å and 1 S at 2.80 Å. At a charge of +2, with one unpaired electron and 84% of the atoms' spin on one P, two Se and one S, one Se atom nearby moves 3.0 Å, into the empty site, and then has 2 S at 2.50 to 2.56 Å and 4 Se at 2.57 to 2.84 Å.", "With self-interaction taken out, the study in r²SCAN traps a hole 1.71 eV from the valence-band top, at a charge of −2. Methods can differ by half an eV or more on such a carrier, even on one structure.", "At a charge of +3, +1 and −1 at least one starting structure didn't settle, or rearranged the whole cell, and is left out. At a charge of −1 or above, the vacancy's holes can bond the anions around it in many ways. So further starting structures brought those anions together, or moved one towards the empty site. The most promising new structures, if any, were also relaxed in r²SCAN+rVV10, and count where it finds them clearly lower. A still lower one isn't ruled out. That near the valence-band top, and at so high a charge, (+2/+1) may not lie in the gap at all, given the error of the correction for the cell's size. That near the conduction-band bottom, and at so high a charge, (−1/−3) may not lie in the gap at all, given the error of the correction for the cell's size.", "At a charge of +1 and +2 it has in effect become Se on Sc's site beside a vacancy of Se. No barrier to that change was calculated, so a plain vacancy may persist, with other levels. Only the nearest neighbours are listed, so longer bonds may be left out.", "In the study in r²SCAN, the last hole at a charge of +2 is bound hardly more deeply, if at all, than one that traps itself in the perfect crystal, which gains 0.16 eV with its self-interaction avoided. So it may belong or pass to the host, and that charge may not be stable."]}, "run_times": {"this_property": ["Our DFT code, r²SCAN single point (12 atoms, 36 k-points): 13 s on 4 vCPUs (AMD EPYC).", "Our DFT code, r²SCAN single point (12 atoms, 144 k-points): 13 s on 16 vCPUs (AMD EPYC).", "Our DFT code, r²SCAN single point with band energies (12 atoms, 36 k-points, bands at 101 k-points): 11 s on 16 vCPUs (AMD EPYC).", "Our DFT code, r²SCAN single point with band energies (12 atoms, 36 k-points, bands at 22 k-points): 18 s on 4 vCPUs (AMD EPYC).", "Our DFT code, HSE06 single point with band energies (12 atoms, 60 k-points, bands at 2 k-points): 2.8 min on 32 vCPUs (Intel Xeon).", "Our DFT code, r²SCAN single point with band energies (12 atoms, 72 k-points, bands at 4 k-points): 15 s on 4 vCPUs (AMD EPYC).", "Our DFT code, r²SCAN DFPT Γ-point phonons, permittivity and Born charges with their ground state (12 atoms, 60 k-points, further k-points of its own for the field's response): 69 s on 16 vCPUs (AMD EPYC).", "pydefect, finite-size charge corrections, 95 runs: 1 to 6 s each on 4 vCPUs (AMD EPYC), summing to 3.9 min.", "Its runs, timed or not, include those on the perfect crystal, and the semilocal search for the defect's structures."]}}